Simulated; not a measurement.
{"formula": "LaScSi3", "space_group": "Cmcm", "property": "Bader charges", "method": {"name": "r²SCAN, with Bader's analysis of the density", "program": "our DFT code", "known_error": "In our tests on over 100 crystals, our DFT code's and VASP's mean charges of an element differed by 0.01 e in the median, and by about 0.3 e at most, in perchlorates, where our DFT code's match a calculation with all the electrons."}, "notes": ["Sites are numbered by element in the order of the structure's list, and are given only where an element's atoms differ by 0.05 e or more.", "A Bader charge is not an oxidation state: in a salt it's usually smaller, and in an alloy it also counts how the atoms share the space.", "Our own script averages the atoms' charges, and gives any maximum of the density on a bond between two like atoms of a non-metal or metalloid to those atoms.", "Electrons between the atoms, as in an electride, count as an atom's unless the density has a maximum there."], "values": {"mean_charges_e": {"La": 1.34, "Sc": 1.49, "Si": -0.94}, "charges_of_unlike_sites_e": {"Si1": -0.9, "Si2": -0.74, "Si3": -1.19}, "mean_basin_volumes_Å3": {"La": 21.5, "Sc": 12.6, "Si": 22.4}}, "structure": {"cell": {"a": 4.282, "b": 24.149, "c": 3.915}, "sites": [["La", "4c", 0, 0.0739, 0.25], ["Sc", "4c", 0, 0.7967, 0.25], ["Si", "4c", 0, 0.3742, 0.25], ["Si", "4c", 0, 0.4734, 0.25], ["Si", "4c", 0, 0.6845, 0.25]], "relaxed_in": "r²SCAN", "starting_structure": "a calculated one from the Alexandria database"}, "ground_state": {"method": "r²SCAN", "program": "our DFT code", "energy_above_hull_meV_per_atom": 53, "magnetic_order": "none"}, "run_times": {"this_property": ["Our DFT code, r²SCAN single point with Bader charges (10 atoms, 440 k-points): 34 s on 4 vCPUs (AMD EPYC)."]}}